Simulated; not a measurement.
{"formula": "Lu5Re2O12", "space_group": "C2/m", "property": "effective masses", "method": {"name": "r²SCAN without spin–orbit coupling or phonons, as the bare bands' conductivity masses, averaged over each edge's carriers at 300 K", "program": "The DFT code and BoltzTraP2 26.3.1", "known_error": "We have no test on magnets, whose masses depend strongly on the functional."}, "notes": ["A carrier's mass is the harmonic mean over directions.", "The distance to the next band is the least at one k-point, among the states within 0.1 eV of the edge.", "r²SCAN puts lutetium's filled 4f level too high, so it may form the valence top here or mix into it, where a real crystal's doesn't.", "The moments are held in their order, which a real crystal may have lost at 300 K. Another order, even of nearly the same energy, can halve or double a heavy mass.", "The remaining notes are on the crystal's structure and ground state.", "The ground state's band edges weren't searched for again with spin–orbit coupling, so its gap with that may be too wide. The ground state's two gaps alone don't show whether spin–orbit coupling has inverted the bands.", "r²SCAN can choose the wrong magnetic order, or give one to a crystal that really has none."], "caution": "Some of these results are doubtful; see the notes after them.", "structure": {"cell": {"a": 12.159, "b": 5.562, "c": 7.366, "beta": 107.9}, "sites": [["Lu", "2a", 0, 0, 0], ["Lu", "4i", 0.3022, 0, 0.1402], ["Lu", "4i", 0.3143, 0, 0.6777], ["Re", "4h", 0, 0.2136, 0.5], ["O", "4i", 0.0028, 0, 0.2919], ["O", "4i", 0.4994, 0, 0.3193], ["O", "8j", 0.1531, 0.2524, 0.0719], ["O", "8j", 0.1669, 0.2543, 0.5873]], "relaxed_in": "r²SCAN", "starting_structure": "a calculated one from the Materials Project"}, "values": {"electron_mass_mₑ": 1.1, "electron_masses_by_direction_mₑ": {"along b": 0.46, "at 2° from c": 1.8, "at 2° from the normal to the bc plane": 22}, "electron_density_of_states_mass_mₑ": 1.6, "effective_density_of_conduction_states_at_300_K_per_cm3": 4.8e+19, "distance_to_the_next_conduction_band_of_its_spin_eV": 0.6, "hole_mass_mₑ": 2.0, "hole_masses_by_direction_mₑ": {"along b": 0.71, "at 4° from a": 9.2, "at 4° from the normal to the ab plane": 46}, "hole_density_of_states_mass_mₑ": 3.9, "effective_density_of_valence_states_at_300_K_per_cm3": 1.9e+20, "distance_to_the_next_valence_band_of_its_spin_eV": 0.27}, "ground_state": {"method": "r²SCAN", "program": "dft", "energy_above_hull_meV_per_atom": 0, "magnetic_order": "antiferromagnetic"}, "notes_on_the_results": {"notes": ["Spin–orbit coupling, which is left out, takes much of r²SCAN's gap, so the real masses may be far from these, and even several times lighter.", "The gap of these bands, 0.12 eV, is well under HSE06's, 0.59, but HSE06 can overstate the gaps of such compounds, so either may be the nearer.", "The real crystal may be a metal, without these band edges.", "The magnetic cell is twice as large as the crystal's primitive cell. That folds the bands, so the next band can be the same one, brought from another wavevector.", "The remaining notes are on the crystal's structure and ground state.", "In r²SCAN, a gap as narrow as this crystal's is often half the real one, or less."]}, "run_times": {"this_property": ["r²SCAN single point with band energies, 10 runs (38 atoms, 105 k-points, spin-polarised): from 53 s (bands at 115 k-points) to 3.5 min (bands at 160 k-points) on 16 vCPUs, summing to 19 min.", "BoltzTraP2, band interpolation and Boltzmann transport (38 atoms, 10 bands, 635 irreducible k-points): 22 s on 4 vCPUs (AMD EPYC).", "Together these used 5.1 vCPU-hours."]}}